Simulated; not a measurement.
{"formula": "Sr3Cu4Ge4", "space_group": "Immm", "property": "orbital make-up of the electronic states", "method": {"name": "r²SCAN, with Löwdin's projections of the states", "program": "our DFT code", "known_error": "In our tests on 61 crystals, our DFT code and VASP agreed within 0.05 eV on a centre and 1 point on a share nine times in ten, but another choice of orbitals often changes a share by 10 to 60% of itself, and typically moves a centre by 0.1 eV, or by 0.3 for an early metal's d and 0.7 for a metal's p."}, "notes": ["Our DFT code projects the states on free atoms' orbitals, made orthogonal by Löwdin's method, and our own script averages over energy, so counts and shares are approximate.", "A shell's centre is the mean energy of the middle 80% of its filled states, over all its element's atoms, and its marks are the means around their 10% and 90% points. Its count includes its share of the bonds, so a formally empty shell has one too.", "Energies are from the Fermi level, and states are counted down to −12 eV, or −17 for Ge 4s and Ge 4p. A shell may have gaps between its marks, so its centre is a mean and needn't be a level. Weight in a distant band can pull a mark far out, and the centre too.", "Densities of states are of both spins, and are converged to about 5%, except beside narrow peaks and in dips. Those at the Fermi level are averaged over about 0.1 eV, so beside a steep edge they take in its tail.", "The rest of the states lies in shells that aren't named, such as most elements' outer s, or in no orbital, as between the atoms. Most metals' empty p shells aren't projected on, so their neighbours' counts and shares take in part of that weight.", "The empty d shell of Sr is projected on for the shares, and not for the counts.", "The d shell of Sr is wide enough to take in part of the neighbours' states, so its weight at the Fermi level can be too high."], "structure": {"cell": {"a": 4.28, "b": 4.39, "c": 24.426}, "sites": [["Sr", "2a", 0, 0, 0], ["Sr", "4j", 0.5, 0, 0.1508], ["Cu", "4i", 0, 0, 0.2493], ["Cu", "4j", 0.5, 0, 0.4012], ["Ge", "4i", 0, 0, 0.4486], ["Ge", "4j", 0.5, 0, 0.3006]], "relaxed_in": "r²SCAN", "starting_structure": "a calculated one from the Open Quantum Materials Database"}, "values": {"filled_shells": {"Cu 3d": {"electrons_per_atom": 9.7, "centre_eV": -3.11, "lower_mark_eV": -3.8, "upper_mark_eV": -2.3}, "Ge 4s": {"electrons_per_atom": 1.6, "centre_eV": -8.46, "lower_mark_eV": -9.8, "upper_mark_eV": -3.6}, "Ge 4p": {"electrons_per_atom": 3.6, "centre_eV": -2.36, "lower_mark_eV": -4.8, "upper_mark_eV": -0.4}}, "states_at_the_fermi_level_per_eV_per_atom": 0.4, "mean_states_per_eV_per_atom_in_ranges_from_the_fermi_level": {"−1.5 to 0 eV": 0.53, "−0.3 to 0 eV": 0.43, "0 to 0.3 eV": 0.41, "0 to 1.5 eV": 0.32}, "shares_at_the_fermi_level_percent": {"Ge 4p": 52, "Sr 4d": 26, "Cu 3d": 13, "Ge 4s": 2, "the rest": 8}, "states_at_the_fermi_level_per_eV_per_atom_of_its_element": {"Sr 4d": 0.38, "Cu 3d": 0.14, "Ge 4s": 0.023, "Ge 4p": 0.58}}, "ground_state": {"method": "r²SCAN", "program": "our DFT code", "energy_above_hull_meV_per_atom": 30, "magnetic_order": "none"}, "notes_on_the_results": {"notes": ["Within 1.5 eV of the Fermi level the density of states, per eV and atom and averaged over about 0.1 eV, is highest (0.62) at −0.65 eV. Within 1.5 eV of the Fermi level it is lowest (0.25) at +0.80 eV."]}, "run_times": {"this_property": ["Our DFT code, r²SCAN single point with density of states, 2 runs (11 atoms, 9×9×9 k-mesh, 16×16×16 k-mesh for the density of states): 61 to 96 s each on 16 vCPUs (AMD EPYC).", "Of these, the runs added for the analysis of the shells (methods run: r²SCAN) used 16 vCPU-minutes.", "Of these, the runs added for the analysis of the Fermi level (methods run: r²SCAN) used 26 vCPU-minutes.", "A calculation may also rest on runs that weren't added for it."]}}